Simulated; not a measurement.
{"formula": "MgZnO2", "space_group": "Pmc2_1", "property": "a dopant's or impurity's charge states, levels and formation energy", "of": {"defect": "Co on Zn's site"}, "series": ["Guests on Zn's site in MgZnO2 (Pmc2_1)", "Co on Zn's site in different crystals"], "results": {"r²SCAN": {"method": {"name": "r²SCAN supercell at one k-point, searched from several starting structures in PBEsol, corrected for its size, and set against HSE06's band edges", "program": "VASP 6.6.1 for the supercells and the alignment of the band edges, and our DFT code for the host's permittivities, gap in HSE06 and competing phases, with our own scripts for the search, the relaxations and the size correction", "known_error": "As it's run here, against 45 measured levels of 3d metals on a site (19 in Si or Ge), this method was 0.21 eV off on average, or 17% of the gap (101% at worst), and mostly too high, where guessing mid-gap is 24% off. Any that it didn't find in the gap (8) count as at its edge. That missed our pass mark, since it often mistook the change from one guest to another. As it's run here, 30 levels of 3d metals were 0.19 eV from measured ones on average, or 22% of their mean depth, and mostly too high. Any that it didn't find in the gap (1) count as at its edge. The tests of the method as it's run here weren't blind: the calculation, and our rules for which values count, were refined after results on those cases had been seen, though nothing was fitted to them. With earlier builds and no larger supercell, a blind test passed our mark on 28 levels of Ti to Cu, nearly all in tetrahedral semiconductors, whose depths were 0.18 eV from measured ones on average (21% of the mean depth), though both in gaps of over 3.5 eV were 0.8 eV too high. Formation energies were checked only for 8 interstitial 3d metals in Si, and were 0.43 eV (16%) from measured ones on average, and mostly too low.", "formation_energies": "They are VASP's, all lowered by 0.02 eV, which is our DFT code's difference from it on single points at a charge of 0, each with its own elements. That is because VASP's PAW files here are lighter. At a charge of +2 the shifted energy still lies about 0.11 eV above our DFT code's."}, "values": {"host_band_gap_in_HSE06_eV": 3.87, "stable_charges": [2, 1, 0], "further_charges_may_be_stable": true, "transition_levels": [{"charges": "+2/+1", "above_valence_band_eV": 0.34, "below_conduction_band_eV": 3.53}, {"charges": "+1/0", "above_valence_band_eV": 1.86, "below_conduction_band_eV": 2.0}], "formation_energy_with_fermi_level_at_valence_band_top_eV": {"+2": -1.94, "+1": -1.6, "0": 0.26}, "formation_energy_with_fermi_level_in_mid_gap_eV": 0.26, "growth_for_these_energies": {"favours_the_defect": "most", "chemical_potentials_from_elements_at_0_K_eV": {"Co": 0.0, "Zn": -0.85}, "in_equilibrium_with": ["the phases into which the crystal would decompose, in its place", "elemental Co", "solid ZnCo₂O₄ from the Materials Project", "solid ZnO from the Materials Project"]}, "unpaired_electrons": {"+2": 5, "+1": 4, "0": 3}, "capture_of_a_carrier": {"charge_before": 1, "captures": "electron", "zero_phonon_line_eV": 2.0, "relaxation_energy_eV": 0.89, "mean_phonon_energy_meV": 73, "huang_rhys_factor": 12.2, "classical_barrier_to_nonradiative_capture_eV": 0.35, "emission_peak_if_radiative_eV": 1.12, "emission_width_at_300_K_eV": 0.64}}, "bader_charges": {"method": "Bader's partition of r²SCAN's density in our DFT code, on VASP's structures and spins, in units of e. They are usually much smaller than formal charges.", "by_the_cell's_charge": {"+2": {"guest": 1.74, "atom_that_it_replaces": 1.27, "nearest_neighbours": [{"element": "O", "count": 4, "mean_charge": -1.3, "in_the_perfect_crystal": -1.5}]}, "+1": {"guest": 1.59, "atom_that_it_replaces": 1.27, "nearest_neighbours": [{"element": "O", "count": 4, "mean_charge": -1.41, "in_the_perfect_crystal": -1.5}]}, "0": {"guest": 1.26, "atom_that_it_replaces": 1.27, "nearest_neighbours": [{"element": "O", "count": 4, "mean_charge": -1.5, "in_the_perfect_crystal": -1.5}]}}}, "second_code": {"method": "Our DFT code repeated the stable states in r²SCAN as single points on VASP's structures and spins, with its own PAW files and its own energies of the elements. It then searched each for a lower electronic state, with the spin free and the atoms held. The structures, the band edges, any change in a larger supercell and any hydrogen-like estimate are taken from the first calculation, so those aren't checked.", "levels_above_valence_band": {"(+2/+1)": {"VASP_eV": 0.34, "dft_eV": 0.37, "difference_as_percent_of_the_gap": 0.9}, "(+1/0)": {"VASP_eV": 1.86, "dft_eV": 1.94, "difference_as_percent_of_the_gap": 2.0}}, "formation_energy_from_the_elements_in_mid_gap": {"VASP_eV": 1.13, "dft_eV": 1.11, "difference_as_percent": -1.6}, "search_by_charge": {"+2": "It found no state more than 0.05 eV lower.", "+1": "It found no state more than 0.05 eV lower.", "0": "It found no state more than 0.05 eV lower."}}}, "HSE06": {"method": {"name": "HSE06 supercell at one k-point, with the atoms relaxed from where r²SCAN left them after a search in PBEsol, and corrected for its size", "program": "Our DFT code, after the semilocal runs in VASP 6.6.1, with our own scripts for the search, the relaxations and the size correction", "known_error": "As it's run here, against 45 measured levels of 3d metals on a site (19 in Si or Ge), this method was 0.18 eV off on average, or 16% of the gap (101% at worst), where guessing mid-gap is 24% off. Any that it didn't find in the gap (7) count as at its edge. That missed our pass mark, since it often mistook the change from one guest to another. As it's run here, 30 levels of 3d metals were 0.18 eV from measured ones on average, or 21% of their mean depth. Any that it didn't find in the gap (5) count as at its edge. The tests of the method as it's run here weren't blind: the calculation, and our rules for which values count, were refined after results on those cases had been seen, though nothing was fitted to them."}, "values": {"host_band_gap_eV": 3.87, "stable_charges": [1, 0], "further_charges_may_be_stable": true, "transition_levels": [{"charges": "+1/0", "above_valence_band_eV": 1.57, "below_conduction_band_eV": 2.3}], "capture_of_a_carrier": {"charge_before": 1, "captures": "electron", "zero_phonon_line_eV": 2.3, "relaxation_energy_eV": 1.04, "mean_phonon_energy_meV": 77, "huang_rhys_factor": 13.6, "classical_barrier_to_nonradiative_capture_eV": 0.38, "emission_peak_if_radiative_eV": 1.26, "emission_width_at_300_K_eV": 0.7}}}, "DD-RSH-CAM": {"method": {"name": "DD-RSH-CAM supercell at one k-point, with the atoms relaxed from where r²SCAN left them after a search in PBEsol, and corrected for its size", "program": "Our DFT code, after the semilocal runs in VASP 6.6.1, with our own scripts for the search, the relaxations and the size correction", "known_error": "As it's run here, against 42 measured levels of 3d metals on a site (19 in Si or Ge), this method was 0.23 eV off on average, or 19% of the gap (89% at worst), where guessing mid-gap is 24% off. Any that it didn't find in the gap (7) count as at its edge. That missed our pass mark, since it often mistook the change from one guest to another. It gave no value for 3 more. As it's run here, 27 levels of 3d metals were 0.44 eV from measured ones on average, or 51% of their mean depth. We count that as a miss. Any that it didn't find in the gap (7) count as at its edge. It gave no value for 3 more, which may be the harder ones. The tests of the method as it's run here weren't blind: the calculation, and our rules for which values count, were refined after results on those cases had been seen, though nothing was fitted to them."}, "values": {"host_band_gap_eV": 5.73, "stable_charges": [2, 1, 0], "further_charges_may_be_stable": true, "transition_levels": [{"charges": "+2/+1", "above_valence_band_eV": 0.05, "below_conduction_band_eV": 5.68}, {"charges": "+1/0", "above_valence_band_eV": 2.76, "below_conduction_band_eV": 2.98}], "capture_of_a_carrier": {"charge_before": 1, "captures": "electron", "zero_phonon_line_eV": 2.98, "relaxation_energy_eV": 1.27, "mean_phonon_energy_meV": 80, "huang_rhys_factor": 15.9, "classical_barrier_to_nonradiative_capture_eV": 0.58, "emission_peak_if_radiative_eV": 1.71, "emission_width_at_300_K_eV": 0.78}}}}, "agreement": "The functionals r²SCAN, HSE06 and DD-RSH-CAM agree that this defect can turn positive (a donor level), but not on its charges: in r²SCAN and DD-RSH-CAM it is stable at a charge of +2, +1 and 0; in HSE06 at +1 and 0. A level counts here however deep it is, and needn't dope the crystal. Further charges may be stable in each. Of the levels that can be compared, (+2/+1) differs most: r²SCAN and DD-RSH-CAM put it 9% and 1% of the way up their gaps, and differ by 8% of the gap. These results aren't independent: the hybrids start from r²SCAN's structures and spins, or from each other's, and try no other charge, and r²SCAN takes HSE06's band edges.", "formation_energy_from_the_elements_in_mid_gap": {"about": "The guest comes from its element at 0 K, and any atom that it replaces returns to its own, so no compound limits their chemical potentials. The Fermi level is in the middle of HSE06's gap, and each method has its own lowest charge there. The elements have r²SCAN's structures and magnetic orders in each method, but for weak moments and moves worth under 0.05 eV, and any change that r²SCAN found in a larger supercell is added in each. Unless it's noted otherwise, the r²SCAN and rev-vdW-DF2 values are VASP's, shifted by our DFT code's difference from it on single points in r²SCAN. The HSE06 value comes from the same code and supercells as its levels, with no dispersion forces. The rev-vdW-DF2 value comes from single points in VASP on r²SCAN's structures and spins, at each charge within 0.5 eV of the lowest in r²SCAN. HSE06's and rev-vdW-DF2's formation energies haven't been checked against measurements. The charge in mid-gap is 0 in r²SCAN, 0 in HSE06, +1 in rev-vdW-DF2. HSE06's value rests on elemental Co, and a hybrid is poorly suited to a magnetic metal.", "r²SCAN": {"program": "VASP, shifted towards our DFT code", "charge": 0, "energy_eV": 1.11}, "HSE06": {"program": "our DFT code", "charge": 0, "energy_eV": 0.03, "by_charge_with_fermi_level_at_valence_band_top_eV": {"+1": -1.54, "0": 0.03}}, "rev-vdW-DF2": {"program": "VASP, shifted towards our DFT code", "charge": 1, "energy_eV": 1.7}, "agreement": {"on_the_sign": "too near zero to tell", "spread_eV": 1.67, "spread_as_percent_of_the_mean_size": 176}}, "explaining_quantities": {"about": "These are for the first supercell, and the charges that came out stable, except those whose energy is only an estimate. Each functional relaxes from the last one's structure, and stops once it's predicted to gain under 8 meV more (16 in r²SCAN, after its first step), so distances may be a few hundredths of an Å off its own minimum, or still the last one's. One k-point can split bonds that should be equal, by as much as 6% for a soft centre in a narrow gap, and so a splitting of that size doesn't show a real distortion. A guest's move off its site may be false too. Orbitals are Kohn–Sham ones at the supercell's one k-point, which misses the band edges, and count from that functional's own valence-band top with no correction for the cell's charge, so they aren't transition levels. The nearest atoms needn't all be bonded.", "host_band_edges_on_r²SCAN's_structure_with_the_mean_potentials_aligned": {"r²SCAN": {"valence_band_top_eV": 0.0, "conduction_band_bottom_eV": 2.66}, "HSE06": {"valence_band_top_eV": -0.92, "conduction_band_bottom_eV": 2.95}}, "host_static_permittivity_in_r²SCAN_principal_values": [6.5, 6.9, 7.7], "r²SCAN": {"moments_and_shares": "within VASP's atomic spheres", "nearest_atoms_of_the_replaced_atom_Å": {"O": [1.97, 1.98, 1.98, 1.99]}, "by_charge": {"+2": {"nearest_atoms_Å": {"O": [1.82, 1.82, 1.82, 1.83]}, "guest_off_its_site_Å": 0.01, "largest_move_of_a_host_atom_Å": 0.16, "the_cell's_moment_μB": 5, "moment_on_the_guest_μB": 3.16, "highest_filled_orbital": {"eV": -0.15, "percent_on_the_guest": 0}, "lowest_empty_orbital": {"eV": 0.13, "percent_on_the_guest": 65}}, "+1": {"nearest_atoms_Å": {"O": [1.87, 1.87, 1.89, 1.9]}, "guest_off_its_site_Å": 0.03, "largest_move_of_a_host_atom_Å": 0.12, "the_cell's_moment_μB": 4, "moment_on_the_guest_μB": 2.99, "highest_filled_orbital": {"eV": 0.29, "percent_on_the_guest": 68}, "lowest_empty_orbital": {"eV": 0.93, "percent_on_the_guest": 82}}, "0": {"nearest_atoms_Å": {"O": [1.98, 1.99, 1.99, 2.0]}, "guest_off_its_site_Å": 0.0, "largest_move_of_a_host_atom_Å": 0.01, "the_cell's_moment_μB": 3, "moment_on_the_guest_μB": 2.61, "highest_filled_orbital": {"eV": 1.7, "percent_on_the_guest": 89}, "lowest_empty_orbital": {"eV": 3.53, "percent_on_the_guest": 2}}}}, "HSE06": {"moments_and_shares": "Hirshfeld's and Voronoi's, in our DFT code", "nearest_atoms_of_the_replaced_atom_Å": {"O": [1.97, 1.98, 1.98, 1.99]}, "by_charge": {"+1": {"nearest_atoms_Å": {"O": [1.86, 1.87, 1.88, 1.89]}, "guest_off_its_site_Å": 0.03, "largest_move_of_a_host_atom_Å": 0.12, "the_cell's_moment_μB": 4, "moment_on_the_guest_μB": 3.14, "highest_filled_orbital": {"eV": -0.1, "percent_on_the_guest": 0}, "lowest_empty_orbital": {"eV": 2.96, "percent_on_the_guest": 80}}, "0": {"nearest_atoms_Å": {"O": [1.98, 1.99, 1.99, 1.99]}, "guest_off_its_site_Å": 0.01, "largest_move_of_a_host_atom_Å": 0.01, "the_cell's_moment_μB": 3, "moment_on_the_guest_μB": 2.68, "highest_filled_orbital": {"eV": 1.01, "percent_on_the_guest": 74}, "lowest_empty_orbital": {"eV": 4.76, "percent_on_the_guest": 2}}}}, "DD-RSH-CAM": {"moments_and_shares": "Hirshfeld's and Voronoi's, in our DFT code", "nearest_atoms_of_the_replaced_atom_Å": {"O": [1.98, 1.98, 1.98, 1.99]}, "by_charge": {"+2": {"nearest_atoms_Å": {"O": [1.78, 1.78, 1.78, 1.79]}, "guest_off_its_site_Å": 0.02, "largest_move_of_a_host_atom_Å": 0.21, "the_cell's_moment_μB": 5, "moment_on_the_guest_μB": 3.62, "highest_filled_orbital": {"eV": -0.21, "percent_on_the_guest": 0}, "lowest_empty_orbital": {"eV": 4.77, "percent_on_the_guest": 64}}, "+1": {"nearest_atoms_Å": {"O": [1.85, 1.86, 1.87, 1.89]}, "guest_off_its_site_Å": 0.03, "largest_move_of_a_host_atom_Å": 0.13, "the_cell's_moment_μB": 4, "moment_on_the_guest_μB": 3.41, "highest_filled_orbital": {"eV": -0.14, "percent_on_the_guest": 0}, "lowest_empty_orbital": {"eV": 6.38, "percent_on_the_guest": 62}}, "0": {"nearest_atoms_Å": {"O": [2.0, 2.0, 2.0, 2.01]}, "guest_off_its_site_Å": 0.0, "largest_move_of_a_host_atom_Å": 0.02, "the_cell's_moment_μB": 3, "moment_on_the_guest_μB": 2.8, "highest_filled_orbital": {"eV": 0.17, "percent_on_the_guest": 46}, "lowest_empty_orbital": {"eV": 6.64, "percent_on_the_guest": 2}}}}}, "structure": {"host": {"relaxed_in": "r²SCAN", "relaxed_by": "our DFT code", "cell": {"a": 3.265, "b": 5.614, "c": 5.153}, "sites": [["Mg", "2a", 0, 0.1706, 0], ["Zn", "2b", 0.5, 0.333, 0.5002], ["O", "2a", 0, 0.1638, 0.6163], ["O", "2b", 0.5, 0.3324, 0.1146]], "starting_structure": "an ordered model of a disordered alloy, made by putting other elements into a structure from the Materials Project or the Crystallography Open Database and relaxing it with the learned potential PET-OMat"}, "defect_in_r²SCAN": {"supercell_vectors_Å": [[-6.529, 5.614, 5.153], [-6.529, 5.614, -5.153], [-6.529, -5.614, 5.153]], "the_16_nearest_atoms_from_the_guest_by_charge_Å": {"+2": [["O", -1.51, -0.86, 0.55], ["O", 1.51, -0.86, 0.55], ["O", 0.0, 1.74, 0.55], ["O", 0.0, 0.01, -1.83], ["O", 0.0, 0.01, 3.13], ["Mg", 1.66, -0.92, -2.6], ["Mg", 1.64, -0.9, 2.62], ["Mg", -1.66, -0.92, -2.6], ["Mg", -1.64, -0.9, 2.62], ["Zn", 0.0, 1.95, -2.61], ["Zn", 0.0, 1.9, 2.65], ["Mg", 1.66, 2.81, 0.0], ["Mg", -1.66, 2.81, 0.01], ["Mg", 1.63, -2.86, -0.01], ["Mg", -1.63, -2.86, -0.01], ["Zn", -3.33, 0.05, -0.02]], "+1": [["O", 1.58, -0.85, 0.53], ["O", -1.58, -0.85, 0.54], ["O", 0.0, 1.8, 0.56], ["O", 0.0, -0.01, -1.9], ["O", 0.0, 0.02, 3.12], ["Mg", 1.64, -0.88, 2.57], ["Mg", -1.64, -0.88, 2.57], ["Mg", -1.65, -0.9, -2.61], ["Mg", 1.65, -0.9, -2.61], ["Zn", 0.0, 1.91, -2.59], ["Zn", 0.0, 1.92, 2.6], ["Mg", -1.63, -2.8, -0.02], ["Mg", 1.63, -2.81, -0.02], ["Mg", 1.63, 2.82, -0.02], ["Mg", -1.64, 2.82, -0.02], ["Zn", 3.32, 0.06, -0.04]], "0": [["O", 0.0, 1.89, 0.58], ["O", -1.64, -0.96, 0.6], ["O", 1.64, -0.96, 0.6], ["O", 0.0, -0.01, -2.0], ["O", 0.0, -0.01, 3.15], ["Mg", -1.64, -0.91, 2.57], ["Mg", 1.64, -0.91, 2.57], ["Mg", 1.63, -0.91, -2.58], ["Mg", -1.63, -0.91, -2.58], ["Zn", 0.0, 1.88, -2.58], ["Zn", 0.0, 1.88, 2.57], ["Mg", -1.64, 2.79, 0.0], ["Mg", 1.64, 2.79, 0.0], ["Zn", 3.27, 0.0, 0.0], ["Zn", -3.27, 0.0, 0.0], ["Mg", -1.64, -2.83, 0.0]]}}}, "notes": {"on all the methods": ["Charges from +2 to −1 were calculated, in a supercell of 64 atoms whose images lie 10.0 Å apart. There, at one mean-value k-point, away from Γ, VASP relaxed 50 defect structures with PBEsol, and then, with r²SCAN, the best at each charge that the defect held. A relaxation stops, often at its first step in the second functional, once it is predicted to gain under 4 meV more in the first or 8 meV in the second (16 after its first step), and that gain is counted. One that runs out of steps may have up to 50 meV left. The size correction (after Kumagai and Oba) uses a static permittivity of 6.5 to 7.7 by axis. Of the structures in PBEsol, 12 began from random distortions, at charges of +2, +1 and 0. Where PBEsol left other forms near the best there, the lowest few were relaxed in r²SCAN too. Last, two in PBEsol began from the best structure of a nearby charge. That stage found no clearly lower state that is counted.", "With r²SCAN, VASP also ran the states that are stable or nearly so in a larger supercell, of 160 atoms whose images lie 13.1 Å apart, but not every run there finished and came to rest. So they all keep the first cell's energies.", "Only the nearest neighbours are listed, so longer bonds may be left out.", "Every value leaves out spin–orbit coupling, which in r²SCAN hardly changes the host's gap.", "The host was relaxed with its symmetry kept. On a coarser k-mesh that both codes took, VASP's gap with the supercell's PAW files differs from our DFT code's in HSE06 by −0.040 eV (−1.0%), and in DD-RSH-CAM by −0.059 eV (−1.0%). The conduction-band bottom is set by our DFT code's gap, so depths below it from VASP's cells would change by as much against VASP's own.", "DD-RSH-CAM's share of exact exchange comes from the electronic permittivity in r²SCAN, and wasn't made self-consistent. Fitted to the screening in the random-phase approximation on r²SCAN's bands, its inverse range is 1.39 Å⁻¹.", "The search can still miss a lower structure. In 91 settled defects of a random sample, twelve further random starting structures at each charge that they held lowered the least energy at some Fermi level by over 0.1 eV in 11, in r²SCAN's first supercell. The median of those falls was 0.4 eV (17% of the gap), and the largest 1.9 eV. Counting unstable charges too, 27 of 424 states fell by over 0.1 eV. This record's values include no such further random structures.", "To scale any error here, 0.1 eV is 2.6% of this crystal's gap in HSE06. The tests and other runs of ours that the methods' notes cite mostly used earlier builds of the programs."], "on r²SCAN": ["Aligned by the mean electrostatic potential, HSE06's valence-band top lies 0.92 eV below r²SCAN's, and its conduction-band bottom 0.29 eV above r²SCAN's, whose gap is 2.66 eV with the supercell's settings. Unless it is said below, a deep level stays put while those edges move, so its depth changes by that edge's shift.", "At a charge of +1, with four unpaired electrons and 78% of the atoms' spin on one Co, it has 4 O at 1.87 to 1.90 Å, where Zn had 4 O at 1.98 Å. At a charge of 0, with three unpaired electrons and 90% of the atoms' spin on one Co, it has 4 O at 1.99 Å, where Zn had 4 O at 1.98 Å. At a charge of +2, with five unpaired electrons and 66% of the atoms' spin on one Co, it has 4 O at 1.82 Å, where Zn had 4 O at 1.98 Å.", "These energies put the crystal 51 meV per atom above its competing phases of other formulas, so it is taken as level with them, which narrows the chemical potentials' range or fixes them.", "At a charge of +1 the defect can capture an electron from the conduction-band bottom, which frees 2.00 eV. The atoms then move, by 1.3 amu^½ Å in mass-weighted distance, and give 0.89 eV to phonons, so the emission peaks at 1.12 eV. Of that relaxation, 0.33 eV is the correction for the cell's size, mostly for the ions' polarisation beyond it. The motion and its forces are only those within the cell. By the forces that set off that motion, the phonons' mean energy is 73 meV, and so the Huang–Rhys factor is 12. That makes the band 0.60 eV wide at half its height in the cold, and 0.64 eV at 300 K. The two states' parabolas cross 0.35 eV up, which is the classical barrier to capture without light. Any error in HSE06's gap passes into these energies. Stiff modes rule the phonons' mean energy, so the Huang–Rhys factor is a lower bound. This isn't the light of a transition within Co's own d or f shells, which wasn't calculated. In our tests of an earlier version of this method in GaN, emission peaks were 0.15 to 0.9 eV too low, or 4 to 26% of its gap.", "Where Co has a partly filled d or f shell, its levels are less sure, since r²SCAN misplaces such a shell. The search stops at a charge of +2, though the defect may have more electrons to lose. So a level may be missing, and the formation energy too high where the Fermi level is low. Runs beyond it were made, but some didn't settle or moved atoms too far out for this cell.", "No formation energy is given at a charge of −1, where the spin that lay lowest in PBEsol had some of its charge in a band, so that the one that was kept may be an excited state.", "O₂ is taken as no richer than at 1000 K and 1 bar, and all else is at 0 K. With the Fermi level less than 1.60 eV above the valence-band top its energy is below zero, so it would form until it had pushed the Fermi level back. No growth is in equilibrium with so unstable a crystal. ", "The level (+2/+1) lies inside r²SCAN's own valence band, and would leave the gap if it moved with that edge to HSE06's. HSE06 often makes so wide a gap too narrow, by a few tenths of an eV or, in the widest, by over 2 eV, so levels may lie further from one edge or both than is given, and one just inside the true gap may be missed. The edges' error also passes into the formation energies of charged states, and of those with a shallow or localised carrier.", "The chemical potentials rest on energies at 0 K in r²SCAN, by our DFT code, of the elements, the host and any competing phases, each relaxed within its symmetry and searched for lower magnetic states in small cells. Those phases were picked from lists of known and predicted crystals by earlier calculations and learned potentials' estimates, so one may have been missed. Unmeasured cells that seem to be only the host with a little of the guest weren't counted.", "The potentials depend on a compound of which our lists have no measured structure. If it isn't really so stable, the defect would usually cost less."], "on HSE06": ["Our DFT code then relaxed the perfect cell and five of the defect's structures in HSE06, on the same lattice. The perfect cell's atoms moved by up to 0.01 Å, which gained 0.01 eV, and the defect's structures were given the same moves beforehand. The valence-band top and the gap of 3.87 eV are HSE06's by our DFT code for the crystal's own cell, whose atoms were relaxed likewise, but on a k-mesh and with its symmetry kept. That hardly changed the gap.", "At each structure's end our DFT code searched for a lower electronic state, with the net spin free. The atoms were held in that search, so it can miss a state that is lower only once they have moved. At a charge of −1 it found a state 1.61 eV lower, with a net moment of 2.0 μB, which isn't counted, since a carrier is in a band or a wide orbital there, which gains too much by exchange with itself in so small a cell.", "As the Fermi level rises through the gap, the defect's charge goes from +1 to 0. (+1/0) lies 1.57 eV above the valence-band top and 2.30 eV below the conduction-band bottom. No negative state was found to be stable in the gap.", "Counting from the valence-band top, the study from r²SCAN's energies, in the same gap, has (+2/+1) at 0.34 eV; (+1/0) at 1.86 eV.", "At a charge of +1, with four unpaired electrons and 78% of the atoms' spin on one Co, it has 4 O at 1.86 to 1.89 Å, where Zn had 4 O at 1.98 Å. At a charge of 0, with three unpaired electrons and 89% of the atoms' spin on one Co, it has 4 O at 1.99 Å, where Zn had 4 O at 1.98 Å.", "The defect's own relaxation in HSE06 gained 0.05 eV at +2, 0.02 eV at +1, 0.01 eV at 0 and 0.09 eV at −1.", "At a charge of +1 the defect can capture an electron from the conduction-band bottom, which frees 2.30 eV. The atoms then move, by 1.2 amu^½ Å in mass-weighted distance, and give 1.04 eV to phonons, so the emission peaks at 1.26 eV. Of that relaxation, 0.35 eV is the correction for the cell's size, mostly for the ions' polarisation beyond it. The motion and its forces are only those within the cell. By the forces that set off that motion, the phonons' mean energy is 77 meV, and so the Huang–Rhys factor is 14. That makes the band 0.67 eV wide at half its height in the cold, and 0.70 eV at 300 K. The two states' parabolas cross 0.38 eV up, which is the classical barrier to capture without light. Any error in HSE06's gap passes into these energies. Stiff modes rule the phonons' mean energy, so the Huang–Rhys factor is a lower bound. This isn't the light of a transition within Co's own d or f shells, which wasn't calculated. This hybrid's light, as it's calculated here, wasn't checked against measurement.", "Where Co has a partly filled d or f shell, its levels are less sure, since its starting structures and spins come from semilocal functionals, and a hybrid too can misplace such a shell. The search stops at a charge of +2, though the defect may have more electrons to lose. So a level may be missing where the Fermi level is low. Runs beyond it were made, but some didn't settle or moved atoms too far out for this cell.", "HSE06 often makes so wide a gap too narrow, by a few tenths of an eV or, in the widest, by over 2 eV, so levels may lie further from one edge or both than is given, and one just inside the true gap may be missed."], "on DD-RSH-CAM": ["Our DFT code then relaxed the perfect cell and five of the defect's structures in DD-RSH-CAM, on the same lattice. The perfect cell's atoms moved by up to 0.01 Å, which gained 0.01 eV, and the defect's structures were given the same moves beforehand. The valence-band top and the gap of 5.73 eV are DD-RSH-CAM's by our DFT code for the crystal's own cell, whose atoms were relaxed likewise, but on a k-mesh and with its symmetry kept. That widened the gap by 0.01 eV. DD-RSH-CAM's share of exact exchange falls from 100% at short range to 30% at long range, which is the inverse of the crystal's electronic permittivity, and is half way between at 0.3 Å.", "At each structure's end our DFT code searched for a lower electronic state, with the net spin free. The atoms were held in that search, so it can miss a state that is lower only once they have moved. At a charge of −1 it found a state 2.57 eV lower, with a net moment of 2.0 μB, which isn't counted, since a carrier is in a band or a wide orbital there, which gains too much by exchange with itself in so small a cell.", "As the Fermi level rises through the gap, the defect's charge goes from +2 to +1, then 0. (+2/+1) lies 0.05 eV above the valence-band top and 5.68 eV below the conduction-band bottom. (+1/0) lies 2.76 eV above the valence-band top and 2.98 eV below the conduction-band bottom. No negative state was found to be stable in the gap.", "Counting from the valence-band top, the study from r²SCAN's energies, in HSE06's gap of 3.9 eV, has (+2/+1) at 0.34 eV; (+1/0) at 1.86 eV. That puts (+2/+1) 3.53 eV and (+1/0) 2.00 eV below HSE06's conduction-band bottom.", "At a charge of +1, with four unpaired electrons and 85% of the atoms' spin on one Co, it has 4 O at 1.85 to 1.89 Å, where Zn had 4 O at 1.98 Å. At a charge of +2, with five unpaired electrons and 72% of the atoms' spin on one Co, it has 4 O at 1.78 Å, where Zn had 4 O at 1.98 Å. At a charge of 0, with three unpaired electrons and 93% of the atoms' spin on one Co, it has 4 O at 2.00 Å, where Zn had 4 O at 1.98 Å.", "The defect's own relaxation in DD-RSH-CAM gained 0.17 eV at +2, 0.03 eV at +1, 0.01 eV at 0 and 0.27 eV at −1.", "At a charge of +1 the defect can capture an electron from the conduction-band bottom, which frees 2.98 eV. The atoms then move, by 1.4 amu^½ Å in mass-weighted distance, and give 1.27 eV to phonons, so the emission peaks at 1.71 eV. Of that relaxation, 0.37 eV is the correction for the cell's size, mostly for the ions' polarisation beyond it. The motion and its forces are only those within the cell. By the forces that set off that motion, the phonons' mean energy is 80 meV, and so the Huang–Rhys factor is 16. That makes the band 0.75 eV wide at half its height in the cold, and 0.78 eV at 300 K. The two states' parabolas cross 0.58 eV up, which is the classical barrier to capture without light. Any error in DD-RSH-CAM's gap passes into these energies. Stiff modes rule the phonons' mean energy, so the Huang–Rhys factor is a lower bound. This isn't the light of a transition within Co's own d or f shells, which wasn't calculated. This hybrid's light, as it's calculated here, wasn't checked against measurement.", "Where Co has a partly filled d or f shell, its levels are less sure, since its starting structures and spins come from semilocal functionals, and a hybrid too can misplace such a shell. That near the valence-band top, and at so high a charge, (+2/+1) may not lie in the gap at all, given the error of the correction for the cell's size. The search stops at a charge of +2, though the defect may have more electrons to lose. So a level may be missing where the Fermi level is low. Runs beyond it were made, but some didn't settle or moved atoms too far out for this cell.", "In our tests on oxides of Zn, Cd or main-group metals, DD-RSH-CAM's gap was usually wider than the measured one, in nine of them by 0.7 eV on average. So this gap may be too wide, and levels may lie nearer one edge or both than is given.", "The search can miss holes that are trapped on separate anions, and the hybrid was given a further start for them only where its notes say so, on one choice of atoms. So a state with several holes may lie lower than any here, by some tenths of an eV or more, which would move or add levels on the valence band's side."]}, "run_times": ["HSE06 single point, with a search for lower states, in our DFT code, 2 runs (64 atoms): 159 to 257 s each on 8 vCPUs (AMD EPYC).", "HSE06 relaxation, with a search for lower states, in our DFT code, 6 runs (64 atoms): 133 to 1,493 s each on 8 vCPUs (AMD EPYC, Intel Xeon).", "HSE06 band edges of the host in our DFT code (8 atoms): 12 s on 16 vCPUs (AMD EPYC).", "HSE06 relaxation of the host's own cell in our DFT code (8 atoms): 16 s on 8 vCPUs (AMD EPYC).", "HSE06 band edges of the host in our DFT code (8 atoms): 24 s on 8 vCPUs (AMD EPYC).", "DD-RSH-CAM single point, with a search for lower states, in our DFT code, 2 runs (64 atoms): 240 to 773 s each on 8 vCPUs (AMD EPYC, Intel Xeon).", "DD-RSH-CAM relaxation, with a search for lower states, in our DFT code, 6 runs (64 atoms): 191 to 6,437 s each on 8 vCPUs (AMD EPYC, Intel Xeon).", "DD-RSH-CAM band edges of the host in our DFT code (8 atoms): 14 s on 16 vCPUs (AMD EPYC).", "DD-RSH-CAM relaxation of the host's own cell in our DFT code (8 atoms): 81 s on 8 vCPUs (Intel Xeon).", "DD-RSH-CAM band edges of the host in our DFT code (8 atoms): 54 s on 8 vCPUs (Intel Xeon).", "HSE06 single point of a reference in our DFT code, 2 runs (2 atoms): 28 to 372 s each on 8 vCPUs (AMD EPYC).", "r²SCAN single point, with a search for lower states, in our DFT code, 4 runs (64 atoms): 29 to 151 s each on 8 vCPUs (AMD EPYC, Intel Xeon).", "r²SCAN single point of a reference in our DFT code, 2 runs (2 atoms): 6 to 17 s each on 8 vCPUs (AMD EPYC)."]}